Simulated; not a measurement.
{"formula": "Na3Ca2OsO6", "space_group": "C2/m", "property": "relaxed structure and formation energy", "method": {"name": "r²SCAN", "program": "dft", "known_error": "On oxides and halides in our tests, it missed measured formation enthalpies by 0.07 eV per atom and volumes by 1% on average. Its competing phases and elements may have used any of our builds. Put on one zero, their energies agreed within 0.13 meV per atom in nine of ten, but about one magnetic run in fifty ended in another state."}, "notes": ["A learned potential took the relaxation's first steps, and DFT finished it. No distortion of lower symmetry was looked for, except any that an order of spins or orbitals brings, so the crystal may be unstable against one.", "The values with spin–orbit coupling rest on a further run, with no atom moved and the spins started along c. All the others leave it out.", "The hull is built from a list of measured and predicted phases of these elements, in the same method. Most of those were relaxed by a learned potential and then loosely by DFT, which in a few left the potential's cell as it was.", "In our tests the cohesive energies of 22 transition metals missed by 0.4 eV per atom on average, and a compound carries its elements' errors in proportion.", "A label such as Na1 counts that element's sites, in the structure's order.", "The formation energy is relative to bcc Na, fcc Ca, hcp Os and O₂ molecules.", "Our list of phases has no other structure of this formula, so none was compared.", "Its gap is called direct or indirect in the zone of the magnetic cell, which is twice as large as the crystal's primitive cell and folds its bands.", "With spin–orbit coupling a gap in r²SCAN is usually too narrow, so it needn't be nearer the real one than the gap without.", "The magnetic orders were compared without spin–orbit coupling, which is strong on Os, and can change which is lowest.", "r²SCAN can choose the wrong magnetic order, or give one to a crystal that really has none."], "caution": "Some of these results are doubtful; see the notes after them.", "values": {"formation_energy_eV_per_atom": -2.157, "energy_above_hull_meV_per_atom": 0, "cohesive_energy_eV_per_atom": 4.87, "band_gap_eV": 1.66, "gap_is_direct": false, "least_direct_gap_eV": 1.71, "density_g_per_cm3": 4.78, "volume_Å3_per_atom": 12.6, "magnetic_order": "antiferromagnetic", "kind_of_order_is_decided_in_this_method": true, "net_moment_μB_per_formula_unit": 0.0, "formation_energy_with_spin_orbit_eV_per_atom": -2.158, "band_gap_with_spin_orbit_eV": 1.44, "dimensions_of_bonding": 3, "is_polar": false, "nearest_neighbours_Å": {"Os–O": 2.0, "Ca–O": 2.31, "Na–O": 2.34}, "neighbours": {"Na1": "6 O (4 at 2.36 and 2 at 2.66 Å) [NaO₆ octahedron, uneven bonds, angles 74 to 106°]", "Na2": "6 O (2 at 2.34, 2 at 2.36 and 2 at 2.69 Å) [NaO₆ octahedron, uneven bonds, angles 75 to 100°]", "Ca": "6 O (2 at 2.31, 2 at 2.33 and 2 at 2.34 Å) [CaO₆ octahedron, angles 74 to 98°]", "Os": "6 O (2 at 2.00 and 4 at 2.01 Å) [OsO₆ octahedron]", "O1": "1 Os at 2.00 Å, 2 Ca at 2.31 Å and 3 Na (2 at 2.34 and 1 at 2.66 Å)", "O2": "1 Os at 2.01 Å, 2 Ca at 2.33 and 2.34 Å and 3 Na (2 at 2.36 and 1 at 2.69 Å)"}, "shortest_distances_of_other_pairs_Å": {"Na–Na": 3.14, "Ca–Ca": 3.27, "Ca–Os": 3.27, "Na–Os": 3.27, "Na–Ca": 3.3}, "lowest_mixture_of_other_formulas": [{"formula": "Na3OsO4", "space_group": "P2/c", "share_of_atoms": 0.667, "formation_energy_eV_per_atom": -1.6, "structure_is_by_analogy": true}, {"formula": "CaO", "space_group": "Fm-3m", "share_of_atoms": 0.333, "formation_energy_eV_per_atom": -3.219, "structure_is_from": "the Materials Project"}], "energy_above_that_mixture_meV_per_atom": -17}, "structure": {"cell": {"a": 5.676, "b": 9.835, "c": 5.746, "beta": 109.42}, "sites": [["Na", "2a", 0, 0, 0], ["Na", "4g", 0, 0.3402, 0], ["Ca", "4h", 0, 0.1671, 0.5], ["Os", "2d", 0, 0.5, 0.5], ["O", "4i", 0.2779, 0, 0.7066], ["O", "8j", 0.2159, 0.3548, 0.7135]], "relaxed_in": "r²SCAN", "before_relaxation": {"source": "a calculated one from the Alexandria database", "space_group": "C2/m", "cell": {"a": 5.735, "b": 9.941, "c": 5.835, "beta": 109.25}, "sites": [["Na", "2a", 0, 0, 0], ["Na", "4g", 0, 0.3412, 0], ["Ca", "4h", 0, 0.1672, 0.5], ["Os", "2d", 0, 0.5, 0.5], ["O", "4i", 0.2767, 0, 0.7054], ["O", "8j", 0.2156, 0.3546, 0.7125]]}}, "notes_on_the_results": {"notes": ["Through its 6 O, each Na shares edges with 6 Na, 4 Ca and 2 Os, and corners with 4 Ca and 2 Os. Through its 6 O, Ca shares edges with 6 Na, 3 Ca and 3 Os, and corners with 6 Na. Through its 6 O, Os shares edges with 6 Na and 6 Ca, and corners with 6 Na.", "Without a U, the gap in r²SCAN of a compound with moments on an open d shell can be several times too narrow."]}, "run_times": {"relaxation_and_ground_state": ["The learned potential PET-MAD, first guess at the structure, which DFT may not use (12 atoms): 11 s on 4 vCPUs (AMD EPYC).", "r²SCAN single point, 9 runs: from 6 s (12 atoms, 36 k-points, light settings) to 20 s (24 atoms, 18 k-points, spin-polarised, light settings) on 4 vCPUs, summing to 1.8 min.", "r²SCAN single point, 4 runs (spin-polarised): from 6 s (24 atoms, 24 k-points, light settings) to 15 s (12 atoms, 294 k-points) on 16 vCPUs (AMD EPYC), summing to 49 s.", "r²SCAN relaxation (12 atoms, 63 k-points, spin-polarised, 5 steps): 9 s on 16 vCPUs (AMD EPYC).", "r²SCAN single point with band energies, 4 runs (24 atoms, spin-polarised): from 12 s (24 k-points, bands at 9 k-points) to 37 s (147 k-points, bands at 92 k-points) on 16 vCPUs (AMD EPYC), summing to 1.7 min.", "r²SCAN+SOC single point with band energies, 2 runs (24 atoms, 24 k-points): 22 s (bands at 9 k-points) and 28 s (with a search for the band edges over many further k-points) on 16 vCPUs (AMD EPYC).", "Together these used 64 vCPU-minutes."]}}